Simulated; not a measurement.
{"formula": "Y3AgZn8", "space_group": "R3m", "property": "Bader charges", "method": {"name": "r²SCAN, with Bader's analysis of the density", "program": "our DFT code", "known_error": "In our tests on over 100 crystals, our DFT code's and VASP's mean charges of an element differed by 0.01 e in the median, and by about 0.3 e at most, in perchlorates, where our DFT code's match a calculation with all the electrons."}, "notes": ["Sites are numbered by element in the order of the structure's list, and are given only where an element's atoms differ by 0.05 e or more.", "A Bader charge is not an oxidation state: in a salt it's usually smaller, and in an alloy it also counts how the atoms share the space.", "Our own script averages the atoms' charges, and gives any maximum of the density on a bond between two like atoms of a non-metal or metalloid to those atoms.", "Electrons between the atoms, as in an electride, count as an atom's unless the density has a maximum there."], "values": {"mean_charges_e": {"Y": 1.51, "Ag": -0.44, "Zn": -0.51}, "charges_of_unlike_sites_e": {"Y1": 1.58, "Y2": 1.45, "Y3": 1.49, "Zn1": -0.28, "Zn2": -0.75, "Zn3": -0.56, "Zn4": -0.45}, "mean_basin_volumes_Å3": {"Y": 16.4, "Ag": 22.0, "Zn": 18.1}}, "structure": {"cell": {"a": 5.317, "c": 26.419}, "sites": [["Y", "3a", 0, 0, 0], ["Y", "3a", 0, 0, 0.1267], ["Y", "3a", 0, 0, 0.5103], ["Ag", "3a", 0, 0, 0.6297], ["Zn", "3a", 0, 0, 0.3152], ["Zn", "3a", 0, 0, 0.8173], ["Zn", "9b", 0.1659, 0.8341, 0.399], ["Zn", "9b", 0.1662, 0.8338, 0.9]], "relaxed_in": "r²SCAN", "starting_structure": "a calculated one from the Alexandria database"}, "ground_state": {"method": "r²SCAN", "program": "our DFT code", "energy_above_hull_meV_per_atom": 74, "magnetic_order": "none"}, "run_times": {"this_property": ["Our DFT code, r²SCAN single point with Bader charges (12 atoms, 500 k-points): 54 s on 4 vCPUs (AMD EPYC)."]}}